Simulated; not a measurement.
{"formula": "ZrSiS", "space_group": "P4/nmm", "property": "formation and cohesive energy", "units": {"formation energy": "eV per atom", "cohesive energy": "eV per atom"}, "notes": ["The measured volume is a single paper's, mostly at room temperature, and other papers' can differ from it by 1 or 2%.", "These energies are for 0 K, without zero-point motion, and without spin–orbit coupling unless their method names it.", "The starting structure is a measured one from the Crystallography Open Database, with 6 atoms in the primitive cell.", "A method without structure_from relaxed the crystal itself. Its time sums all of its runs on this crystal, with any search of magnetic orders. A method with structure_from starts from that ground state, whose runs its time leaves out, and so does one with relaxed_again_from, which then relaxes the crystal by its own method. Runs on elements and free atoms, which many crystals share, are mostly left out too. Machines differ, so like runs' times can differ severalfold. K-points are counted before symmetry."], "calculated": {"the local density approximation": [{"method": "LDA", "program": "our DFT code", "notes": ["Its PAW files were made for PBE, and in tests two programs' LDA formation energies typically differed by 0.01 eV per atom, and by 0.02 in oxides."], "values": {"formation energy": -1.376}, "volume_above_measured_percent": -4.1, "vCPU_hours": 0.14, "longest_run": "Our DFT code, LDA relaxation (6 atoms, 968 k-points, 5 steps): 32 s on 4 vCPUs (Intel Xeon)"}], "GGAs": [{"method": "BLYP", "program": "our DFT code", "values": {"formation energy": -1.085}, "volume_above_measured_percent": 6.6, "vCPU_hours": 0.16, "longest_run": "Our DFT code, BLYP relaxation (6 atoms, 384 k-points, 7 steps): 39 s on 4 vCPUs (Intel Xeon)"}, {"method": "PBE", "program": "our DFT code", "values": {"formation energy": -1.232}, "volume_above_measured_percent": 1.1, "vCPU_hours": 0.13, "longest_run": "Our DFT code, PBE relaxation (6 atoms, 384 k-points, 6 steps): 31 s on 4 vCPUs (Intel Xeon)"}, {"method": "PBEsol", "program": "our DFT code", "values": {"formation energy": -1.343}, "volume_above_measured_percent": -2.2, "vCPU_hours": 0.1, "longest_run": "Our DFT code, PBEsol relaxation (6 atoms, 384 k-points, 6 steps): 16 s on 4 vCPUs (Intel Xeon)"}, {"method": "revPBE", "program": "our DFT code", "values": {"formation energy": -1.162}, "volume_above_measured_percent": 2.5, "vCPU_hours": 0.13, "longest_run": "Our DFT code, revPBE relaxation (6 atoms, 784 k-points, 5 steps): 29 s on 4 vCPUs (Intel Xeon)"}, {"method": "RPBE", "program": "our DFT code", "values": {"formation energy": -1.144}, "volume_above_measured_percent": 3.1, "vCPU_hours": 0.12, "longest_run": "Our DFT code, RPBE relaxation (6 atoms, 784 k-points, 5 steps): 29 s on 4 vCPUs (Intel Xeon)"}], "GGAs with dispersion forces": [{"method": "BEEF-vdW", "program": "VASP 6.6.1", "values": {"formation energy": -1.21}, "volume_above_measured_percent": 1.5}, {"method": "optB86b-vdW", "program": "VASP 6.6.1", "values": {"formation energy": -1.321}, "volume_above_measured_percent": 0.0}, {"method": "optB88-vdW", "program": "VASP 6.6.1", "values": {"formation energy": -1.282}, "volume_above_measured_percent": 1.7}, {"method": "PBE+D3", "program": "our DFT code", "values": {"formation energy": -1.364}, "volume_above_measured_percent": -2.4, "vCPU_hours": 0.11, "longest_run": "Our DFT code, PBE+D3 relaxation (6 atoms, 384 k-points, 6 steps): 30 s on 4 vCPUs (Intel Xeon)"}, {"method": "rev-vdW-DF2", "program": "VASP 6.6.1", "values": {"formation energy": -1.316}, "volume_above_measured_percent": 0.0}, {"method": "revPBE+D3", "program": "our DFT code", "values": {"formation energy": -1.441}, "volume_above_measured_percent": -4.1, "vCPU_hours": 0.15, "longest_run": "Our DFT code, revPBE+D3 relaxation (6 atoms, 968 k-points, 5 steps): 31 s on 4 vCPUs (Intel Xeon)"}, {"method": "rVV10", "program": "VASP 6.6.1", "values": {"formation energy": -1.203}, "volume_above_measured_percent": 3.4}, {"method": "vdW-DF-cx", "program": "VASP 6.6.1", "values": {"formation energy": -1.354}, "volume_above_measured_percent": -1.2}, {"method": "vdW-DF2", "program": "VASP 6.6.1", "values": {"formation energy": -1.1}, "volume_above_measured_percent": 8.9}, {"method": "vdW-DF3-opt2", "program": "VASP 6.6.1", "values": {"formation energy": -1.329}, "volume_above_measured_percent": -0.3}], "meta-GGAs": [{"method": "LAK", "program": "VASP 6.6.1", "values": {"formation energy": -1.272}, "volume_above_measured_percent": 3.7}, {"method": "MS2", "program": "VASP 6.6.1", "values": {"formation energy": -1.273}, "volume_above_measured_percent": -0.1}, {"method": "OFR2", "program": "VASP 6.6.1", "notes": ["In our tests this functional took one or more elements, which it isn't run on, to energies that seem too low by over 0.1 eV per atom. A compound could do the same."], "values": {"formation energy": -1.323}, "volume_above_measured_percent": -0.5}, {"method": "revTPSS", "program": "VASP 6.6.1", "notes": ["In our tests this functional took one or more elements, which it isn't run on, to energies that seem too low by over 0.1 eV per atom. A compound could do the same."], "values": {"formation energy": -1.353}, "volume_above_measured_percent": -0.5}, {"method": "r²SCAN", "program": "our DFT code", "values": {"formation energy": -1.357, "cohesive energy": 5.79}, "volume_above_measured_percent": 0.9, "vCPU_hours": 0.13, "longest_run": "Our DFT code, r²SCAN relaxation (6 atoms, 384 k-points, 6 steps): 32 s on 4 vCPUs (Intel Xeon)", "notes_on_the_results": {"notes": ["Its formation energy is from ω-Zr (space group P6/mmm, lower in r²SCAN than its usual form), Si (space group Fd-3m) and orthorhombic S₈ (space group Fddd)."]}}, {"method": "r²SCAN", "program": "VASP 6.6.1", "values": {"formation energy": -1.359, "cohesive energy": 5.79}, "volume_above_measured_percent": 0.9, "notes_on_the_results": {"notes": ["Its formation energy is from ω-Zr (space group P6/mmm, lower in r²SCAN than its usual form), Si (space group Fd-3m) and orthorhombic S₈ (space group Fddd)."]}}, {"method": "r²SCAN+D3", "program": "our DFT code", "values": {"formation energy": -1.412}, "volume_above_measured_percent": -0.7, "vCPU_hours": 0.23, "longest_run": "Our DFT code, r²SCAN+D3 relaxation (6 atoms, 384 k-points, 7 steps): 30 s on 4 vCPUs (Intel Xeon)"}, {"method": "r²SCAN+D4", "program": "our DFT code", "values": {"formation energy": -1.391}, "volume_above_measured_percent": 0.0, "vCPU_hours": 0.15, "longest_run": "Our DFT code, r²SCAN+D4 relaxation (6 atoms, 384 k-points, 6 steps): 28 s on 4 vCPUs (Intel Xeon)"}, {"method": "r²SCAN+rVV10", "program": "our DFT code", "values": {"formation energy": -1.396, "cohesive energy": 6.02}, "volume_above_measured_percent": 0.1, "vCPU_hours": 0.2, "longest_run": "Our DFT code, r²SCAN+rVV10 relaxation (6 atoms, 384 k-points, 6 steps): 38 s on 4 vCPUs (Intel Xeon)", "notes_on_the_results": {"notes": ["Its formation energy is from ω-Zr (space group P6/mmm, lower in r²SCAN+rVV10 than its usual form), Si (space group Fd-3m) and orthorhombic S₈ (space group Fddd)."]}}, {"method": "r²SCAN-L", "program": "VASP 6.6.1", "notes": ["In our tests this functional took one or more elements, which it isn't run on, to energies that seem too low by over 0.1 eV per atom. A compound could do the same."], "values": {"formation energy": -1.292}, "volume_above_measured_percent": 0.7}, {"method": "SCAN", "program": "VASP 6.6.1", "values": {"formation energy": -1.354}, "volume_above_measured_percent": 0.6}], "hybrid functionals": [{"method": "B3LYP", "program": "our DFT code", "values": {"formation energy": -1.206}, "volume_above_measured_percent": 3.7, "vCPU_hours": 0.9, "longest_run": "Our DFT code, B3LYP relaxation (6 atoms, 147 k-points, 6 steps): 78 s on 16 vCPUs (AMD EPYC)"}, {"method": "HSE06", "program": "our DFT code", "values": {"formation energy": -1.354}, "volume_above_measured_percent": -0.8, "vCPU_hours": 0.89, "longest_run": "Our DFT code, HSE06 single point with band energies (6 atoms, 144 k-points, bands at 9 k-points): 1.8 min on 16 vCPUs (AMD EPYC)"}, {"method": "HSE06+D3", "program": "our DFT code", "values": {"formation energy": -1.497}, "volume_above_measured_percent": -4.8, "vCPU_hours": 0.75, "longest_run": "Our DFT code, HSE06+D3 relaxation (6 atoms, 147 k-points, 7 steps): 62 s on 16 vCPUs (AMD EPYC)"}, {"method": "HSEsol", "program": "our DFT code", "values": {"formation energy": -1.425}, "volume_above_measured_percent": -2.7, "vCPU_hours": 1.1, "longest_run": "Our DFT code, HSEsol relaxation (6 atoms, 147 k-points, 6 steps): 2.5 min on 16 vCPUs (AMD EPYC)"}, {"method": "PBE0", "program": "our DFT code", "values": {"formation energy": -1.357}, "volume_above_measured_percent": -0.8, "vCPU_hours": 0.53, "longest_run": "Our DFT code, PBE0 relaxation (6 atoms, 147 k-points, 6 steps): 47 s on 16 vCPUs (AMD EPYC)"}, {"method": "r²SCAN0", "program": "our DFT code", "values": {"formation energy": -1.425}, "volume_above_measured_percent": -0.5, "vCPU_hours": 0.5, "longest_run": "Our DFT code, r²SCAN0 relaxation (6 atoms, 147 k-points, 7 steps): 63 s on 16 vCPUs (AMD EPYC)"}, {"method": "r²SCANh", "program": "our DFT code", "values": {"formation energy": -1.386}, "volume_above_measured_percent": 0.3, "vCPU_hours": 0.36, "longest_run": "Our DFT code, r²SCANh relaxation (6 atoms, 147 k-points, 5 steps): 37 s on 16 vCPUs (AMD EPYC)"}]}, "without_a_value": [{"methods": ["AM05 in VASP"], "why": "It gave no result. The electrons did not reach self-consistency."}]}